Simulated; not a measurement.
{"formula": "BaAgScTe3", "space_group": "P2_1/m", "property": "surface energy and band edges", "of": {"face": "(1 0 -1)", "termination": "Ba, with Te at 1.37 Å beneath it as cut"}, "method": {"name": "r²SCAN+rVV10 on a slab, with HSE06 for the band edges that are marked so", "program": "dft", "known_error": "In our tests on ten faces, ionisation energies were on average 0.4 eV off in HSE06 and 0.8 in r²SCAN, and up to 1.1 and 1.7 too low (MgO), and seven faces' affinities 0.3 and 0.4 eV off on average, and up to 0.9 and 1.2; the surface energy is untested."}, "notes": ["The cut breaks 12.1 Ba–Te (3.45 to 3.73 Å) bonds per nm², for the two new faces together.", "The slab is bare and stoichiometric. A learned potential (PET-OMat) chose its cut and starting positions, from which r²SCAN+rVV10 relaxed it, with its middle held. A reconstruction may have been missed.", "The remaining notes are on the crystal's structure and ground state.", "r²SCAN+rVV10 puts Cu's and Ag's filled d levels too high, so such a compound's gap is typically 0.6 to 1.1 eV too narrow, and can close.", "With spin–orbit coupling a gap in r²SCAN+rVV10 is usually too narrow, so it needn't be nearer the real one than the gap without."], "caution": "Some of these results are doubtful; see the notes after them.", "values": {"surface_energy_J_per_m2": 0.63, "ionisation_energy_eV": 2.81, "electron_affinity_eV": 2.24, "ionisation_energy_hse06_eV": 2.98, "electron_affinity_hse06_eV": 2.01, "gap_at_face_eV": 0.57, "tensile_surface_stress_averaged_over_directions_N_per_m": -0.3, "outer_atoms_move_out_from_slab_middle_A": {"Ba": -0.49}}, "structure": {"cell": {"a": 8.789, "b": 4.396, "c": 10.037, "beta": 106.37}, "sites": [["Ag", "2e", 0.0779, 0.25, 0.0875], ["Ba", "2e", 0.2126, 0.25, 0.7603], ["Sc", "2e", 0.6805, 0.25, 0.6571], ["Te", "2e", 0.104, 0.25, 0.3727], ["Te", "2e", 0.549, 0.25, 0.3536], ["Te", "2e", 0.735, 0.25, 0.9583]], "relaxed_in": "r²SCAN+rVV10", "starting_structure": "a calculated one from the Alexandria database", "slab": {"atoms": 36, "thickness_A": 22.4, "surface_cell": {"a": 4.4, "b": 11.32, "gamma": 90.0}}}, "ground_state": {"method": "r²SCAN+rVV10", "program": "dft", "energy_above_hull_meV_per_atom": 0, "magnetic_order": "none"}, "notes_on_the_results": {"notes": ["Those differ slightly, which adds to the error of any difference between the runs, and can by itself fail a check.", "The values leave out spin–orbit coupling, which takes the crystal's gap from 0.57 to 0.40 eV, and can move both band edges."]}, "run_times": {"this_property": ["The learned potential PET-OMat, first guess at the structure, which DFT may not use (12 atoms): 11 s on 4 vCPUs (AMD EPYC).", "The learned potential PET-OMat, screening and relaxations of candidate slabs, 3 runs (at most 128 atoms): from 46 s (1 face) to 4.1 min (13 faces) on 16 vCPUs, summing to 5.7 min.", "r²SCAN+rVV10 relaxation in a fixed cell, 6 runs (cell with vacuum): from 34 s (24 atoms, 18 k-points, 5 steps) to 61 s (36 atoms, 12 k-points, 5 steps) on 16 vCPUs (AMD EPYC), summing to 4.6 min.", "r²SCAN+rVV10 single point, 9 runs: from 9 s (12 atoms, 84 k-points) to 49 s (36 atoms, 28 k-points, cell with vacuum) on 16 vCPUs (AMD EPYC), summing to 3.4 min.", "r²SCAN+rVV10 single point, 3 runs (24 atoms, 8 k-points, cell with vacuum): 31 to 40 s each on 4 vCPUs (AMD EPYC), summing to 1.8 min.", "r²SCAN+rVV10 single point with band energies, 3 runs (36 atoms, cell with vacuum): from 64 s (21 k-points, bands at 21 k-points) to 96 s (28 k-points, bands at 26 k-points) on 16 vCPUs (AMD EPYC), summing to 3.8 min.", "r²SCAN+rVV10 single point with band energies, 2 runs (12 atoms, 48 k-points, bands at 1 k-point): 15 to 17 s each on 4 vCPUs (AMD EPYC).", "HSE06 single point, 4 runs: from 39 s (12 atoms, 48 k-points) to 95 s (24 atoms, 8 k-points, cell with vacuum) on 16 vCPUs (AMD EPYC), summing to 5.1 min.", "HSE06 single point (12 atoms, 48 k-points): 2.9 min on 16 vCPUs (AMD EPYC).", "Together these used 6.9 vCPU-hours.", "These runs were for 3 cuts of its faces together."]}}